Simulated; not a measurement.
{"formula": "Zr6Zn2In", "space_group": "Immm", "property": "magnetic ground state among collinear orders", "method": {"name": "r²SCAN", "program": "dft", "known_error": "On metals with no moment on V to Ni or in an f shell in our tests, it told rightly whether a magnet has a net moment or is an antiferromagnet in 4 of 7, gave moments to 7 of 18 that have no magnetic order, and made weak magnets' moments several times too large. Its competing phases and elements may have used any of our builds. Put on one zero, their energies agreed within 0.13 meV per atom in nine of ten, but about one magnetic run in fifty ended in another state."}, "notes": ["The moments are spins alone, and a site's is that within a sphere whose radius is about 0.4 of its atom's shortest bond.", "A label such as Zr1 counts that element's sites, in the structure's order."], "caution": "Some of these results are doubtful; see the notes after them.", "values": {"magnetic_order": "antiferromagnetic", "kind_of_order_is_decided_in_this_method": false, "net_moment_μB_per_formula_unit": 0.0, "site_moments_μB": {"Zr1": [0.17, -0.17], "Zr2": [0.27, -0.27], "Zr3": [0.25, -0.25], "In2": [0.05, -0.05]}, "list_of_orders": [{"order": "the ground state's order (spins opposed in none of the Zr1–Zr2 pairs at 3.15 Å, all at 3.20 Å, none of the Zr3–Zr3 pairs at 3.49 Å, all of the Zr1–Zr3 pairs at 3.67 Å and none of the Zr3–Zr3 pairs at 3.67 Å)", "energy_meV_per_magnetic_atom": -1.6}, {"order": "parallel spins (0.2 μB on only 2/3 of the Zr)", "energy_meV_per_magnetic_atom": 0}, {"order": "spins opposed in none of the Zr1–Zr2 pairs at 3.15 Å, half at 3.20 Å, all of the Zr3–Zr3 pairs at 3.49 Å, half of the Zr1–Zr3 pairs at 3.67 Å and none of the Zr3–Zr3 pairs at 3.67 Å", "energy_meV_per_magnetic_atom": 1.1}]}, "structure": {"cell": {"a": 8.575, "b": 8.786, "c": 10.194}, "sites": [["Zr", "8l", 0, 0.2123, 0.1835], ["Zr", "8m", 0.2938, 0, 0.2466], ["Zr", "8n", 0.2972, 0.2901, 0], ["Zn", "4e", 0.1497, 0, 0], ["Zn", "4i", 0, 0, 0.3798], ["In", "2b", 0, 0.5, 0.5], ["In", "2d", 0.5, 0, 0.5]], "relaxed_in": "r²SCAN", "starting_structure": "a calculated one from the Alexandria database"}, "ground_state": {"method": "r²SCAN", "program": "dft", "energy_above_hull_meV_per_atom": 92}, "notes_on_the_results": {"notes": ["By their coarse meshes of k-points, the list's energies can be several meV off.", "The magnetic order is undecided, since the lowest states are too close to rank with confidence. One of them has a net moment of 2.2 μB per formula unit, and the values are for another. Spins are parallel out to 3.17 Å, and opposed in all of the Zr1–Zr2 pairs at 3.20 Å and in none of the Zr1–Zr3 pairs at 3.23 Å. DFT often gives a metal weak moments that the real one lacks, so this one's may not be real.", "This is the lowest state found from 50 collinear starts. The list's distances and energies, per Zr, are from rougher runs with fewer k-points, on the structure relaxed from parallel spins. With the two compared states relaxed and with the full k-points, this state lies 2.3 meV per Zr below parallel spins. The list leaves out further states, from +1.9 up."]}}